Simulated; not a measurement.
{"formula": "C38H24Co2N6O10", "space_group": "P-1", "property": "Bader charges", "method": {"name": "r²SCAN+rVV10, with Bader's analysis of the density", "program": "our DFT code", "known_error": "In our tests on over 100 crystals, our DFT code's and VASP's mean charges of an element differed by 0.01 e in the median, and by about 0.3 e at most, in perchlorates, where our DFT code's match a calculation with all the electrons."}, "notes": ["Sites are numbered by element in the order of the structure's list, and are given only where an element's atoms differ by 0.05 e or more.", "A Bader charge is not an oxidation state: in a salt it's usually smaller, and in an alloy it also counts how the atoms share the space.", "Our own script averages the atoms' charges, and gives any maximum of the density on a bond between two like atoms of a non-metal or metalloid to those atoms.", "The remaining notes are on the crystal's structure and ground state.", "Without a U, the gap in r²SCAN+rVV10 of a compound with moments on an open d shell can be several times too narrow.", "r²SCAN+rVV10 can choose the wrong magnetic order, or give one to a crystal that really has none."], "caution": "The crystal's structure or ground state is in some doubt; see the notes after the results.", "values": {"mean_charges_e": {"N": -1.34, "H": 0.13, "Co": 1.4, "C": 0.39, "O": -1.26}, "charges_of_unlike_sites_e": {"H1": 0.12, "H2": 0.12, "H3": 0.1, "H4": 0.08, "H5": 0.5, "H6": 0.09, "H7": 0.09, "H8": 0.11, "H9": 0.1, "H10": 0.12, "H11": 0.06, "H12": 0.08, "C1": -0.02, "C2": -0.02, "C3": 1.69, "C4": 0.0, "C5": -0.03, "C6": 0.39, "C7": -0.02, "C8": 1.72, "C9": 0.54, "C10": 0.52, "C11": 1.54, "C12": 0.0, "C13": 0.52, "C14": 0.54, "C15": 0.0, "C16": -0.03, "C17": 0.01, "C18": -0.02, "C19": -0.01, "O1": -1.27, "O2": -1.27, "O3": -1.27, "O4": -1.26, "O5": -1.22}, "mean_basin_volumes_Å3": {"N": 12.9, "H": 5.4, "Co": 10.5, "C": 9.4, "O": 15.8}}, "structure": {"cell": {"a": 7.305, "b": 9.62, "c": 11.879, "alpha": 106.01, "beta": 103.98, "gamma": 90.88}, "sites": [["N", "2i", 0.1599, 0.2811, 0.2417], ["N", "2i", 0.211, 0.8464, 0.5451], ["N", "2i", 0.3101, 0.9032, 0.0537], ["H", "2i", 0.0257, 0.5929, 0.468], ["H", "2i", 0.1377, 0.9661, 0.3574], ["H", "2i", 0.1018, 0.1666, 0.3539], ["H", "2i", 0.1928, 0.4107, 0.9015], ["H", "2i", 0.2197, 0.7791, 0.5992], ["H", "2i", 0.2406, 0.4092, 0.1457], ["H", "2i", 0.3003, 0.6958, 0.0707], ["H", "2i", 0.3359, 0.3063, 0.534], ["H", "2i", 0.3457, 0.1155, 0.0523], ["H", "2i", 0.4231, 0.8021, 0.7499], ["H", "2i", 0.4814, 0.5654, 0.3192], ["H", "2i", 0.4714, 0.2369, 0.7241], ["Co", "2i", 0.0734, 0.8244, 0.9022], ["C", "2i", 0.0075, 0.6485, 0.3988], ["C", "2i", 0.0356, 0.2124, 0.7801], ["C", "2i", 0.0557, 0.1353, 0.8749], ["C", "2i", 0.0708, 0.8586, 0.3371], ["C", "2i", 0.0977, 0.4221, 0.7182], ["C", "2i", 0.0971, 0.7876, 0.4269], ["C", "2i", 0.1157, 0.3543, 0.8095], ["C", "2i", 0.1769, 0.5756, 0.7437], ["C", "2i", 0.1896, 0.2556, 0.3496], ["C", "2i", 0.2665, 0.3916, 0.2343], ["C", "2i", 0.3078, 0.98, 0.5918], ["C", "2i", 0.3218, 0.3373, 0.4519], ["C", "2i", 0.3646, 0.8058, 0.1148], ["C", "2i", 0.3903, 0.0394, 0.1035], ["C", "2i", 0.4007, 0.4788, 0.3325], ["C", "2i", 0.4313, 0.0141, 0.7185], ["C", "2i", 0.4306, 0.4541, 0.446], ["C", "2i", 0.4803, 0.9147, 0.784], ["C", "2i", 0.4908, 0.8428, 0.2275], ["O", "2i", 0.0574, 0.9991, 0.843], ["O", "2i", 0.0679, 0.2117, 0.9826], ["O", "2i", 0.1946, 0.6195, 0.6575], ["O", "2i", 0.2162, 0.6544, 0.8544], ["O", "2i", 0.3007, 0.0709, 0.5363]], "relaxed_in": "r²SCAN+rVV10", "starting_structure": "a measured one from the Crystallography Open Database"}, "ground_state": {"method": "r²SCAN+rVV10", "program": "our DFT code", "energy_above_hull_meV_per_atom": 208, "magnetic_order": "ferromagnetic", "kind_of_order_is_decided_in_this_method": false}, "notes_on_the_results": {"notes": ["The basins leave out 4% of the cell, where the density is under 0.001 electrons per bohr³.", "The remaining notes are on the crystal's structure and ground state.", "The magnetic order is undecided, since the lowest states are too close to rank with confidence.", "The gap depends on the order: in r²SCAN+rVV10 and on the same k-points, another state, with opposed spins and no net moment, has a gap that is 0.05 eV wider."]}, "run_times": {"this_property": ["Our DFT code, r²SCAN+rVV10 single point with Bader charges (80 atoms, 60 k-points, spin-polarised): 3.6 min on 16 vCPUs (AMD EPYC)."]}}